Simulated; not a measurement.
{"series": "On surfaces of Al₂O₃ that end in a halide, a metal atom takes 2 I in exchange for the surface's halide", "what_changes": "the face or the site", "about": "These values are gathered from the members' own records, and the series may have further members that aren't given here. A pair of members is compared in the methods that have both. The methods disagree on it if two put it in opposite orders, each by more than any stated margin, and it's otherwise too close to tell if one is within that margin. Signs are counted likewise. A percentage is null where the mean size is within the margin. Agreement between methods doesn't show that they're right.", "quantities": [{"quantity": "the energy to take up the last ligand from its acid, in eV", "methods_and_checks": ["A model of a step in thermal atomic layer etching. Materials and reagents are varied systematically, so this pair needn't be a known or workable etch. Each value is the energy of its equation's right side less the left, so a large positive one is a very unfavourable step. What isn't in square brackets is a gas. Each gas is the one written molecule, though some would condense or form dimers, as those of Al and Ga do strongly. Plane-wave PAW DFT, with no zero-point terms. Learned potentials proposed the structures, r²SCAN+rVV10 converged them, and any other method is a single point on those. RPBE has no dispersion term, so can put a state that dispersion binds, as it does a large adsorbed molecule, far too high. This sort missed our check against the temperatures at which chlorosilanes and TiCl₄ begin to etch fluoride powders, which tests only an order. Over 17 cases, the energy of an atom's whole removal from one flat face in r²SCAN+rVV10 put 28 of 38 like pairs (74%) in the measured order, where the mark was 75% and chance gives 50%. Those cases rest on seven slabs, and no other ligand or sort of surface was tested. With two or more ligands on the atom, one search alone can miss a far lower form. "], "members": [{"member": "amorphous Al₂O₃ with 7.2 F per nm²", "note": "[Al with 1 I] + HI → [Al with 2 I] + HF. The whole face can rebuild to a lower form. Its own record lists a doubt.", "r²SCAN+rVV10": 0.54, "HSE06-D3(BJ)": 0.21, "rev-vdW-DF2": 0.47, "RPBE": 0.47, "ωB97M-V": 0.47}, {"member": "fluorinated α-Al₂O₃(0001), with 10.2 F per nm²", "note": "[Al with 1 I] + HI → [Al with 2 I] + HF. It starts from a rebuilt surface, 0.97 eV below the prepared one in r²SCAN+rVV10, in which the Al atom has moved 5.5 Å and has 3 F and 3 O as neighbours. Its own record lists a doubt.", "r²SCAN+rVV10": 0.7, "HSE06-D3(BJ)": 0.35, "rev-vdW-DF2": 0.64, "RPBE": 0.74, "ωB97M-V": 0.63}, {"member": "fluorinated α-Al₂O₃(0001), with 15.3 F per nm²", "note": "[Al with 1 I] + HI → [Al with 2 I] + HF. With 2 I, 1 of the surface's own O has changed site. That state's energy includes this, on which the methods can differ much. With 2 I, the Al atom has moved 2.8 Å from its site, and is already partly removed. Its own record lists a doubt.", "r²SCAN+rVV10": 1.55, "HSE06-D3(BJ)": 1.38, "rev-vdW-DF2": 1.24, "RPBE": 0.64, "ωB97M-V": 1.48}], "agreement": {"margin": 0.03, "all methods but RPBE": {"on_each_member's_sign": {"agree": 3, "disagree": 0}, "on_each_pair's_order": {"agree": 3, "disagree": 0}}, "all methods": {"on_each_member's_sign": {"agree": 3, "disagree": 0}, "on_each_pair's_order": {"agree": 2, "disagree": 1}}, "HSE06-D3(BJ) against r²SCAN+rVV10": {"on_each_member's_sign": {"agree": 3, "disagree": 0}, "on_each_pair's_order": {"agree": 3, "disagree": 0}, "mean_difference": -0.283, "mean_absolute_difference_as_percent_of_the_mean_size": 30.5, "mean_absolute_difference_in_changes_between_members_as_percent_of_their_mean_size": 17.8}, "rev-vdW-DF2 against r²SCAN+rVV10": {"on_each_member's_sign": {"agree": 3, "disagree": 0}, "on_each_pair's_order": {"agree": 3, "disagree": 0}, "mean_difference": -0.147, "mean_absolute_difference_as_percent_of_the_mean_size": 15.8, "mean_absolute_difference_in_changes_between_members_as_percent_of_their_mean_size": 24.8}, "ωB97M-V against r²SCAN+rVV10": {"on_each_member's_sign": {"agree": 3, "disagree": 0}, "on_each_pair's_order": {"agree": 3, "disagree": 0}, "mean_difference": -0.07, "mean_absolute_difference_as_percent_of_the_mean_size": 7.5, "mean_absolute_difference_in_changes_between_members_as_percent_of_their_mean_size": 0.0}, "RPBE against r²SCAN+rVV10": {"on_each_member's_sign": {"agree": 3, "disagree": 0}, "on_each_pair's_order": {"agree": 2, "disagree": 1}, "mean_difference": -0.313, "mean_absolute_difference_as_percent_of_the_mean_size": 36.6, "mean_absolute_difference_in_changes_between_members_as_percent_of_their_mean_size": 94.1}}}, {"quantity": "the energy for the atom to leave with its ligands, in eV", "methods_and_checks": ["A model of a step in thermal atomic layer etching. Materials and reagents are varied systematically, so this pair needn't be a known or workable etch. Each value is the energy of its equation's right side less the left, so a large positive one is a very unfavourable step. What isn't in square brackets is a gas. Each gas is the one written molecule, though some would condense or form dimers, as those of Al and Ga do strongly. Plane-wave PAW DFT, with no zero-point terms. Learned potentials proposed the structures, r²SCAN+rVV10 converged them, and any other method is a single point on those. RPBE has no dispersion term, so can put a state that dispersion binds, as it does a large adsorbed molecule, far too high. This sort missed our check against the temperatures at which chlorosilanes and TiCl₄ begin to etch fluoride powders, which tests only an order. Over 17 cases, the energy of an atom's whole removal from one flat face in r²SCAN+rVV10 put 28 of 38 like pairs (74%) in the measured order, where the mark was 75% and chance gives 50%. Those cases rest on seven slabs, and no other ligand or sort of surface was tested. With two or more ligands on the atom, one search alone can miss a far lower form. "], "members": [{"member": "amorphous Al₂O₃ with 7.2 F per nm²", "note": "[Al with 2 I] → [vacancy] + AlFI₂. The whole face can rebuild to a lower form. Its own record lists a doubt.", "r²SCAN+rVV10": 3.06, "HSE06-D3(BJ)": 3.27, "rev-vdW-DF2": 2.6, "RPBE": 1.38, "ωB97M-V": 3.02}, {"member": "fluorinated α-Al₂O₃(0001), with 10.2 F per nm²", "note": "[Al with 2 I] → [vacancy] + AlFI₂. It starts from a rebuilt surface, 0.97 eV below the prepared one in r²SCAN+rVV10, in which the Al atom has moved 5.5 Å and has 3 F and 3 O as neighbours. Its own record lists a doubt.", "r²SCAN+rVV10": 4.18, "HSE06-D3(BJ)": 4.45, "rev-vdW-DF2": 3.76, "RPBE": 2.49, "ωB97M-V": 4.13}, {"member": "fluorinated α-Al₂O₃(0001), with 15.3 F per nm²", "note": "[Al with 2 I] → [vacancy] + AlFI₂. With 2 I, 1 of the surface's own O has changed site. That state's energy includes this, on which the methods can differ much. With 2 I, the Al atom has moved 2.8 Å from its site, and is already partly removed. Its own record lists a doubt.", "r²SCAN+rVV10": 2.03, "HSE06-D3(BJ)": 2.08, "rev-vdW-DF2": 1.6, "RPBE": 0.27, "ωB97M-V": 2.06}], "agreement": {"margin": 0.03, "all methods but RPBE": {"on_each_member's_sign": {"agree": 3, "disagree": 0}, "on_each_pair's_order": {"agree": 3, "disagree": 0}}, "all methods": {"on_each_member's_sign": {"agree": 3, "disagree": 0}, "on_each_pair's_order": {"agree": 3, "disagree": 0}}, "HSE06-D3(BJ) against r²SCAN+rVV10": {"on_each_member's_sign": {"agree": 3, "disagree": 0}, "on_each_pair's_order": {"agree": 3, "disagree": 0}, "mean_difference": 0.177, "mean_absolute_difference_as_percent_of_the_mean_size": 5.7, "mean_absolute_difference_in_changes_between_members_as_percent_of_their_mean_size": 10.2}, "rev-vdW-DF2 against r²SCAN+rVV10": {"on_each_member's_sign": {"agree": 3, "disagree": 0}, "on_each_pair's_order": {"agree": 3, "disagree": 0}, "mean_difference": -0.437, "mean_absolute_difference_as_percent_of_the_mean_size": 14.1, "mean_absolute_difference_in_changes_between_members_as_percent_of_their_mean_size": 1.9}, "ωB97M-V against r²SCAN+rVV10": {"on_each_member's_sign": {"agree": 3, "disagree": 0}, "on_each_pair's_order": {"agree": 3, "disagree": 0}, "mean_difference": -0.02, "mean_absolute_difference_as_percent_of_the_mean_size": 1.3, "mean_absolute_difference_in_changes_between_members_as_percent_of_their_mean_size": 3.7}, "RPBE against r²SCAN+rVV10": {"on_each_member's_sign": {"agree": 3, "disagree": 0}, "on_each_pair's_order": {"agree": 3, "disagree": 0}, "mean_difference": -1.71, "mean_absolute_difference_as_percent_of_the_mean_size": 55.3, "mean_absolute_difference_in_changes_between_members_as_percent_of_their_mean_size": 3.7}}}, {"quantity": "the energy of the whole removal from this site, in eV", "methods_and_checks": ["A model of a step in thermal atomic layer etching. Materials and reagents are varied systematically, so this pair needn't be a known or workable etch. Each value is the energy of its equation's right side less the left, so a large positive one is a very unfavourable step. What isn't in square brackets is a gas. Each gas is the one written molecule, though some would condense or form dimers, as those of Al and Ga do strongly. Plane-wave PAW DFT, with no zero-point terms. Learned potentials proposed the structures, r²SCAN+rVV10 converged them, and any other method is a single point on those. RPBE has no dispersion term, so can put a state that dispersion binds, as it does a large adsorbed molecule, far too high. This sort missed our check against the temperatures at which chlorosilanes and TiCl₄ begin to etch fluoride powders, which tests only an order. Over 17 cases, the energy of an atom's whole removal from one flat face in r²SCAN+rVV10 put 28 of 38 like pairs (74%) in the measured order, where the mark was 75% and chance gives 50%. Those cases rest on seven slabs, and no other ligand or sort of surface was tested. With two or more ligands on the atom, one search alone can miss a far lower form. "], "members": [{"member": "amorphous Al₂O₃ with 7.2 F per nm²", "note": "[surface] + 2 HI → [vacancy] + AlFI₂ + 2 HF. The whole face can rebuild to a lower form. Its own record lists a doubt.", "r²SCAN+rVV10": 3.96, "HSE06-D3(BJ)": 3.62, "rev-vdW-DF2": 3.45, "RPBE": 2.31, "ωB97M-V": 3.81}, {"member": "fluorinated α-Al₂O₃(0001), with 10.2 F per nm²", "note": "[surface] + 2 HI → [vacancy] + AlFI₂ + 2 HF. It starts from a rebuilt surface, 0.97 eV below the prepared one in r²SCAN+rVV10, in which the Al atom has moved 5.5 Å and has 3 F and 3 O as neighbours. Its own record lists a doubt.", "r²SCAN+rVV10": 5.1, "HSE06-D3(BJ)": 4.7, "rev-vdW-DF2": 4.57, "RPBE": 3.41, "ωB97M-V": 4.95}, {"member": "fluorinated α-Al₂O₃(0001), with 15.3 F per nm²", "note": "[surface] + 2 HI → [vacancy] + AlFI₂ + 2 HF. Its own record lists a doubt.", "r²SCAN+rVV10": 5.5, "HSE06-D3(BJ)": 5.01, "rev-vdW-DF2": 4.69, "RPBE": 3.0, "ωB97M-V": 5.32}], "agreement": {"margin": 0.03, "all methods but RPBE": {"on_each_member's_sign": {"agree": 3, "disagree": 0}, "on_each_pair's_order": {"agree": 3, "disagree": 0}}, "all methods": {"on_each_member's_sign": {"agree": 3, "disagree": 0}, "on_each_pair's_order": {"agree": 2, "disagree": 1}}, "HSE06-D3(BJ) against r²SCAN+rVV10": {"on_each_member's_sign": {"agree": 3, "disagree": 0}, "on_each_pair's_order": {"agree": 3, "disagree": 0}, "mean_difference": -0.41, "mean_absolute_difference_as_percent_of_the_mean_size": 8.4, "mean_absolute_difference_in_changes_between_members_as_percent_of_their_mean_size": 9.7}, "rev-vdW-DF2 against r²SCAN+rVV10": {"on_each_member's_sign": {"agree": 3, "disagree": 0}, "on_each_pair's_order": {"agree": 3, "disagree": 0}, "mean_difference": -0.617, "mean_absolute_difference_as_percent_of_the_mean_size": 12.7, "mean_absolute_difference_in_changes_between_members_as_percent_of_their_mean_size": 19.5}, "ωB97M-V against r²SCAN+rVV10": {"on_each_member's_sign": {"agree": 3, "disagree": 0}, "on_each_pair's_order": {"agree": 3, "disagree": 0}, "mean_difference": -0.16, "mean_absolute_difference_as_percent_of_the_mean_size": 3.3, "mean_absolute_difference_in_changes_between_members_as_percent_of_their_mean_size": 1.9}, "RPBE against r²SCAN+rVV10": {"on_each_member's_sign": {"agree": 3, "disagree": 0}, "on_each_pair's_order": {"agree": 2, "disagree": 1}, "mean_difference": -1.95, "mean_absolute_difference_as_percent_of_the_mean_size": 40.1, "mean_absolute_difference_in_changes_between_members_as_percent_of_their_mean_size": 55.2}}}, {"quantity": "the energy to take up the last ligand from another reagent, in eV", "methods_and_checks": ["A model of a step in thermal atomic layer etching. Materials and reagents are varied systematically, so this pair needn't be a known or workable etch. Each value is the energy of its equation's right side less the left, so a large positive one is a very unfavourable step. What isn't in square brackets is a gas. Each gas is the one written molecule, though some would condense or form dimers, as those of Al and Ga do strongly. Plane-wave PAW DFT, with no zero-point terms. Learned potentials proposed the structures, r²SCAN+rVV10 converged them, and any other method is a single point on those. RPBE has no dispersion term, so can put a state that dispersion binds, as it does a large adsorbed molecule, far too high. This sort missed our check against the temperatures at which chlorosilanes and TiCl₄ begin to etch fluoride powders, which tests only an order. Over 17 cases, the energy of an atom's whole removal from one flat face in r²SCAN+rVV10 put 28 of 38 like pairs (74%) in the measured order, where the mark was 75% and chance gives 50%. Those cases rest on seven slabs, and no other ligand or sort of surface was tested. With two or more ligands on the atom, one search alone can miss a far lower form. "], "members": [{"member": "amorphous Al₂O₃ with 7.2 F per nm²", "note": "[Al with 1 I] + SiI₄ → [Al with 2 I] + SiFI₃. The whole face can rebuild to a lower form. Its own record lists a doubt.", "r²SCAN+rVV10": -0.03, "HSE06-D3(BJ)": -0.17, "rev-vdW-DF2": -0.03, "RPBE": -0.02, "ωB97M-V": -0.11}, {"member": "fluorinated α-Al₂O₃(0001), with 10.2 F per nm²", "note": "[Al with 1 I] + SiI₄ → [Al with 2 I] + SiFI₃. It starts from a rebuilt surface, 0.97 eV below the prepared one in r²SCAN+rVV10, in which the Al atom has moved 5.5 Å and has 3 F and 3 O as neighbours. Its own record lists a doubt.", "r²SCAN+rVV10": 0.13, "HSE06-D3(BJ)": -0.03, "rev-vdW-DF2": 0.14, "RPBE": 0.26, "ωB97M-V": 0.05}, {"member": "fluorinated α-Al₂O₃(0001), with 15.3 F per nm²", "note": "[Al with 1 I] + SiI₄ → [Al with 2 I] + SiFI₃. With 2 I, 1 of the surface's own O has changed site. That state's energy includes this, on which the methods can differ much. With 2 I, the Al atom has moved 2.8 Å from its site, and is already partly removed. Its own record lists a doubt.", "r²SCAN+rVV10": 0.98, "HSE06-D3(BJ)": 1.01, "rev-vdW-DF2": 0.74, "RPBE": 0.16, "ωB97M-V": 0.91}], "agreement": {"margin": 0.03, "all methods but RPBE": {"on_each_member's_sign": {"agree": 1, "disagree": 0, "too_close_to_tell": 2}, "on_each_pair's_order": {"agree": 3, "disagree": 0}}, "all methods": {"on_each_member's_sign": {"agree": 1, "disagree": 0, "too_close_to_tell": 2}, "on_each_pair's_order": {"agree": 2, "disagree": 1}}, "HSE06-D3(BJ) against r²SCAN+rVV10": {"on_each_member's_sign": {"agree": 1, "disagree": 0, "too_close_to_tell": 2}, "on_each_pair's_order": {"agree": 3, "disagree": 0}, "mean_difference": -0.09, "mean_absolute_difference_as_percent_of_the_mean_size": 28.9, "mean_absolute_difference_in_changes_between_members_as_percent_of_their_mean_size": 18.8}, "rev-vdW-DF2 against r²SCAN+rVV10": {"on_each_member's_sign": {"agree": 2, "disagree": 0, "too_close_to_tell": 1}, "on_each_pair's_order": {"agree": 3, "disagree": 0}, "mean_difference": -0.0767, "mean_absolute_difference_as_percent_of_the_mean_size": 21.9, "mean_absolute_difference_in_changes_between_members_as_percent_of_their_mean_size": 24.8}, "ωB97M-V against r²SCAN+rVV10": {"on_each_member's_sign": {"agree": 2, "disagree": 0, "too_close_to_tell": 1}, "on_each_pair's_order": {"agree": 3, "disagree": 0}, "mean_difference": -0.0767, "mean_absolute_difference_as_percent_of_the_mean_size": 20.2, "mean_absolute_difference_in_changes_between_members_as_percent_of_their_mean_size": 1.0}, "RPBE against r²SCAN+rVV10": {"on_each_member's_sign": {"agree": 2, "disagree": 0, "too_close_to_tell": 1}, "on_each_pair's_order": {"agree": 2, "disagree": 1}, "mean_difference": -0.227, "mean_absolute_difference_as_percent_of_the_mean_size": 84.2, "mean_absolute_difference_in_changes_between_members_as_percent_of_their_mean_size": 94.1}}}, {"quantity": "the energy of the whole removal from this site by that reagent, in eV", "methods_and_checks": ["A model of a step in thermal atomic layer etching. Materials and reagents are varied systematically, so this pair needn't be a known or workable etch. Each value is the energy of its equation's right side less the left, so a large positive one is a very unfavourable step. What isn't in square brackets is a gas. Each gas is the one written molecule, though some would condense or form dimers, as those of Al and Ga do strongly. Plane-wave PAW DFT, with no zero-point terms. Learned potentials proposed the structures, r²SCAN+rVV10 converged them, and any other method is a single point on those. RPBE has no dispersion term, so can put a state that dispersion binds, as it does a large adsorbed molecule, far too high. This sort missed our check against the temperatures at which chlorosilanes and TiCl₄ begin to etch fluoride powders, which tests only an order. Over 17 cases, the energy of an atom's whole removal from one flat face in r²SCAN+rVV10 put 28 of 38 like pairs (74%) in the measured order, where the mark was 75% and chance gives 50%. Those cases rest on seven slabs, and no other ligand or sort of surface was tested. With two or more ligands on the atom, one search alone can miss a far lower form. "], "members": [{"member": "amorphous Al₂O₃ with 7.2 F per nm²", "note": "[surface] + 2 SiI₄ → [vacancy] + AlFI₂ + 2 SiFI₃. The whole face can rebuild to a lower form. Its own record lists a doubt.", "r²SCAN+rVV10": 2.82, "HSE06-D3(BJ)": 2.87, "rev-vdW-DF2": 2.45, "RPBE": 1.34, "ωB97M-V": 2.66}, {"member": "fluorinated α-Al₂O₃(0001), with 10.2 F per nm²", "note": "[surface] + 2 SiI₄ → [vacancy] + AlFI₂ + 2 SiFI₃. It starts from a rebuilt surface, 0.97 eV below the prepared one in r²SCAN+rVV10, in which the Al atom has moved 5.5 Å and has 3 F and 3 O as neighbours. Its own record lists a doubt.", "r²SCAN+rVV10": 3.95, "HSE06-D3(BJ)": 3.95, "rev-vdW-DF2": 3.57, "RPBE": 2.45, "ωB97M-V": 3.8}, {"member": "fluorinated α-Al₂O₃(0001), with 15.3 F per nm²", "note": "[surface] + 2 SiI₄ → [vacancy] + AlFI₂ + 2 SiFI₃. Its own record lists a doubt.", "r²SCAN+rVV10": 4.36, "HSE06-D3(BJ)": 4.26, "rev-vdW-DF2": 3.69, "RPBE": 2.04, "ωB97M-V": 4.17}], "agreement": {"margin": 0.03, "all methods but RPBE": {"on_each_member's_sign": {"agree": 3, "disagree": 0}, "on_each_pair's_order": {"agree": 3, "disagree": 0}}, "all methods": {"on_each_member's_sign": {"agree": 3, "disagree": 0}, "on_each_pair's_order": {"agree": 2, "disagree": 1}}, "HSE06-D3(BJ) against r²SCAN+rVV10": {"on_each_member's_sign": {"agree": 3, "disagree": 0}, "on_each_pair's_order": {"agree": 3, "disagree": 0}, "mean_difference": -0.0167, "mean_absolute_difference_as_percent_of_the_mean_size": 1.3, "mean_absolute_difference_in_changes_between_members_as_percent_of_their_mean_size": 9.7}, "rev-vdW-DF2 against r²SCAN+rVV10": {"on_each_member's_sign": {"agree": 3, "disagree": 0}, "on_each_pair's_order": {"agree": 3, "disagree": 0}, "mean_difference": -0.473, "mean_absolute_difference_as_percent_of_the_mean_size": 12.8, "mean_absolute_difference_in_changes_between_members_as_percent_of_their_mean_size": 19.5}, "ωB97M-V against r²SCAN+rVV10": {"on_each_member's_sign": {"agree": 3, "disagree": 0}, "on_each_pair's_order": {"agree": 3, "disagree": 0}, "mean_difference": -0.167, "mean_absolute_difference_as_percent_of_the_mean_size": 4.5, "mean_absolute_difference_in_changes_between_members_as_percent_of_their_mean_size": 2.6}, "RPBE against r²SCAN+rVV10": {"on_each_member's_sign": {"agree": 3, "disagree": 0}, "on_each_pair's_order": {"agree": 2, "disagree": 1}, "mean_difference": -1.77, "mean_absolute_difference_as_percent_of_the_mean_size": 47.6, "mean_absolute_difference_in_changes_between_members_as_percent_of_their_mean_size": 54.5}}}]}